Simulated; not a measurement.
{"film": "amorphous In–Ga oxide (In:Ga = 1:5)", "defect": "one added H", "method": "Plane-wave PAW DFT in VASP 6.6.1, with the potentials In_d, Ga_d_GW, Zn, O and H, at 450 eV, in a periodic amorphous cell of about 72 metal atoms, made self-consistent at the one k-point (¼, ¼, ¼). Each run begins with a rough one in PBEsol, which in a charged cell gives a BRMIX warning, as it starts from neutral atoms. Every run is a single point at a structure that r²SCAN relaxed in our DFT code, in a cell that a learned potential had quenched. A defect's structure is a minimum from a search about one site. It needn't be the lowest there, nor its charge the stable one. The cell has one defect for about 100 O, and a uniform background cancels any charge. Its O are matched to the perfect film's by the least movement, which also names any vacant site, and a distance from the defect is from the nearest of that site and its H. r²SCAN and LAK are meta-GGAs, and HSE06 is a screened hybrid. A shift is a core electron's binding energy, as XPS sees it, less its element's mean in the perfect cell. An initial-state shift has no hole, and is that of the depth of r²SCAN's 1s level, for the metals too. A shift with the hole comes from the cost in total energy of taking an electron from one atom's O 1s, In 3d, Ga 2p or Zn 2p shell and out of the cell, while the valence electrons relax, without spin, and the atoms and the other core electrons are held. That cost less the 1s level's depth is set against its mean over eight O, or two atoms of that metal, drawn at random from the perfect cell, and the difference is added to the initial-state shift. A defect's cell is aligned with the perfect one on the levels of the half of the atoms that lie furthest from the defect. The atoms described are any hydroxyl's O, the nearest metal to any H on metal and, where electrons are trapped, the nearby metal or pair of metals whose spheres gain most s electrons in r²SCAN. Beside an H, those must also match the metals that hold the electrons in our DFT code. If that leaves no O or no metal, the most changed one is added, which is that within 4 Å whose 1s level the defect moves most, up or down. In, Ga and Zn count as bonded to O within 2.65, 2.35 and 2.5 Å, and to H within 2.45, 2.2 and 2.25, and H to O within 1.3.", "film's_making": "The film is modelled by 8 cubic, periodic and stoichiometric cells of 180 atoms, with no surface and no hydrogen of their own. A learned potential cooled each from a melt, at 10 K/ps from 1,900 to 700 K, at no pressure. r²SCAN relaxed the cells to zero pressure, though a cube keeps a shear stress of about 1 GPa, and aged them: it put a vacancy (neutral, and +2) or a proton at each O, or a hydride beside each metal atom, relaxed, undid that and relaxed again, and kept any form that was over 0.04 eV lower with no O–O or metal–metal bond. A wider search can still find lower ones. A sputtered or ALD film isn't made so, and its structure may differ.", "known_errors": "An initial-state shift can have the wrong sign beside a defect: in our first 450 or so defects, r²SCAN's hole added 0.4 to 1.0 eV at a hydroxyl, and took 0.3 to 1.0 eV from a metal with trapped electrons, 0.2 ± 0.1 from a hydride's metal and 0.1 ± 0.2 from an O beside a vacancy. Beside a charged defect that was alone, with no free carriers, the shifts would be roughly 0.2 eV higher for each positive charge and lower for each negative one, which can be 100% of them, and that isn't added. The few drawn atoms leave the zero of the shifts with a hole unsure by about 0.04 eV, or 8% of a shift of 0.5 eV. In five defects' cells, a cutoff of 600 eV or four k-points moved r²SCAN's shifts by at most 0.01 eV, or 2% of their mean size. Between gases, such shifts were within about 5% of those of PySCF with all electrons, though each metal had only two or three gases. No larger cell was tried, and no second code has repeated a film.", "lab_check": "Against hydroxyls' measured O 1s shifts in eight crystalline hydroxides and oxyhydroxides, r²SCAN's were 14% (0.16 eV) off on average, mostly too small, which passes our bar of 25%. LAK's and HSE06's were 12% off. In amorphous InGaZnO₄, ZnGa₂O₄ and ZnAl₂O₄, seven separations of O 1s from a metal's line, less the same in that metal's own oxide, were 92% (0.23 eV) off in r²SCAN, which misses that bar, though the sources themselves scatter by 0.1 to 0.3 eV. The shifts of metal–metal bonds in GaSe and InSe had the right sign and were 33% too small, but are too few for a test. No shift at a vacancy or a hydride was checked.", "series": "XPS shifts: added H atoms in amorphous In–Ga oxide (In:Ga = 1:5)", "cell": {"name": "cell 4, site 110, from a search of the whole cell", "atoms_with_no_defect": "In12 Ga60 O108", "side_Å": 13.06, "film's_density_g/cm³": 5.5}, "charge": "−1", "hydrogen_is": "a hydroxyl", "atoms_within_4_Å_of_the_defect_or_described_below,_by_their_numbers_in_this_cell,_xyz_in_Å": "H 180: 0.00 0.00 0.00; O 126: -0.36 -0.32 0.83; O 137: 1.64 1.60 0.20; O 165: 1.69 -0.66 -1.70; Ga 15: 2.56 0.08 -0.20; Ga 58: -0.23 0.83 2.42; O 111: -2.53 0.25 -0.92; Ga 54: -0.37 -2.32 1.45; Ga 56: -2.61 -0.30 0.84; O 152: -0.06 -2.83 -0.37; In 3: 0.20 2.98 -0.40; Ga 40: 0.81 -2.24 -1.96; O 144: -0.22 2.12 -2.30; Ga 17: -1.86 1.31 -2.25; O 129: -0.13 2.68 1.80; O 110: -2.23 1.05 2.10; O 141: 2.87 -1.22 1.09; O 84: -2.24 -2.03 1.43; O 83: 1.62 0.80 2.82; O 109: 0.22 -1.48 3.00; O 82: -0.55 -1.87 -3.20; Ga 28: 2.34 2.30 1.90; O 98: -1.85 3.41 -0.11; Ga 43: -2.02 2.88 1.68; Ga 60: -1.65 -3.72 -0.86; Ga 47: -3.89 -3.49 -1.62", "about_this_form": ["This form is a minimum in r²SCAN, but not in HSE06. Relaxing it in HSE06 in our DFT code led to another structure, with a move of 0.7 Å. All values here, HSE06's included, are at r²SCAN's structure.", "Unlike most, this form came from a search of the whole cell, and its H lies within 3.5 Å of the site.", "Its H is bonded as at charge +1, and metals nearby trap the two further electrons. Except in Ga-rich films with no In, such forms nearly always lie over their site's form at +1 in HSE06, even with the Fermi level at the conduction edge.", "The film doesn't go back once this defect is undone, so its changes include a lasting rearrangement."], "atoms": [{"line": "O 1s of atom 126", "is": "a hydroxyl's O", "neighbours_(and_how_many_O_each_metal_has)": "Ga at 1.97 Å (5 O), Ga at 2.09 Å (5 O), Ga at 2.25 Å (5 O); H at 0.964 Å", "from_the_defect_Å": 0.96, "in_the_perfect_film": "Ga at 1.87 Å (5 O), Ga at 1.96 Å (5 O), Ga at 1.99 Å (5 O)", "moved_from_there_Å": 0.15, "initial-state_shift_in_r²SCAN_eV": 0.94, "of_which_the_change_from_the_perfect_film_eV": 1.6, "shift_with_the_hole_eV": {"r²SCAN": 1.52, "LAK": 1.66, "HSE06": 1.52}}, {"line": "Ga 2p of atom 60", "is": "a metal with a share of the trapped electrons", "neighbours": "O at 1.87, 1.88 and 1.91 Å; nearest metal Ga at 2.38 Å", "from_the_defect_Å": 4.16, "in_the_perfect_film": "O at 1.79, 1.83, 1.88 and 1.91 Å; nearest metal Ga at 3.03 Å", "moved_from_there_Å": 0.97, "s_electrons_gained_in_r²SCAN": 0.12, "initial-state_shift_in_r²SCAN_eV": 0.05, "of_which_the_change_from_the_perfect_film_eV": -0.42, "shift_with_the_hole_eV": {"r²SCAN": -0.43, "LAK": -0.43, "HSE06": -0.49}}, {"line": "Ga 2p of atom 47", "is": "a metal with a share of the trapped electrons", "neighbours": "O at 1.86, 1.91 and 1.98 Å; nearest metal Ga at 2.38 Å", "from_the_defect_Å": 5.47, "in_the_perfect_film": "O at 1.82, 1.87, 1.89 and 1.91 Å; nearest metal Ga at 2.77 Å", "moved_from_there_Å": 0.36, "s_electrons_gained_in_r²SCAN": 0.12, "initial-state_shift_in_r²SCAN_eV": 0.27, "of_which_the_change_from_the_perfect_film_eV": -0.29, "shift_with_the_hole_eV": {"r²SCAN": -0.21, "LAK": -0.19, "HSE06": -0.26}}], "other_atoms_within_4_Å": {"columns": "the atom (and its neighbours), its distance from the defect in Å, its initial-state shift in r²SCAN, and the change in that from the perfect film, in eV", "rows": ["O 137 (InGa2) 2.30 -0.27 0.08", "O 165 (Ga3) 2.49 0.08 -0.06", "Ga 15 (4 O) 2.57 0.03 0.08", "Ga 58 (5 O) 2.57 -0.08 0.43", "O 111 (InGa2) 2.71 -0.16 0.30", "Ga 54 (5 O) 2.76 0.47 0.47", "Ga 56 (5 O) 2.76 -0.03 0.39", "O 152 (Ga3) 2.85 0.64 -0.11", "In 3 (5 O) 3.01 0.12 0.15", "Ga 40 (4 O) 3.09 0.23 -0.07", "O 144 (In2Ga) 3.14 0.13 0.13", "Ga 17 (4 O) 3.20 -0.11 0.12", "O 129 (InGa2) 3.23 -0.25 0.12", "O 110 (Ga3) 3.24 0.26 0.28", "O 141 (InGa2) 3.30 0.36 0.09", "O 84 (InGa2) 3.34 0.30 0.46", "O 83 (In2Ga2) 3.35 -0.46 0.15", "O 109 (InGa2) 3.36 -0.10 0.47", "O 82 (Ga3) 3.74 0.59 -0.19", "Ga 28 (5 O) 3.79 -0.20 0.13", "O 98 (InGa2) 3.89 0.14 0.19", "Ga 43 (4 O) 3.90 0.16 0.02"]}, "initial-state_shifts_in_r²SCAN_of_the_cell's_107_O_other_than_a_hydroxyl's": {"mean_change_from_the_perfect_film_of_the_13_within_4_Å_eV": 0.15, "greatest_eV": {"here": 0.88, "at_the_same_sites_in_the_perfect_film": 1.01}, "number_over_+0.8_eV": {"here": 2, "at_the_same_sites_in_the_perfect_film": 3}}, "rough_addition_to_the_shifts_beside_the_defect_if_it_were_alone,_with_no_background_or_free_carriers,_as_a_point_charge_in_the_film's_calculated_static_permittivity_eV": -0.23, "mean_seconds_for_one_hole_on_16_vCPUs,_with_the_last_two_starting_from_r²SCAN's_orbitals": {"the start in PBEsol": 306, "r²SCAN": 434, "LAK": 542, "HSE06": 3049}, "run_times": ["r²SCAN ground state, with core levels and field gradients, in VASP, 2 runs (180 to 181 atoms): 686 to 1,042 s each on 16 vCPUs (AMD EPYC, Intel Xeon).", "single points with a core hole in r²SCAN, then LAK, then HSE06, in VASP, 3 runs (181 atoms): 3,074 to 5,518 s each on 16 vCPUs (AMD EPYC).", "LAK ground state, with core levels and field gradients, in VASP (181 atoms): 849 s on 16 vCPUs (Intel Xeon).", "HSE06 ground state, with core levels and field gradients, in VASP (181 atoms): 3,612 s on 16 vCPUs (Intel Xeon)."]}